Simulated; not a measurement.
{"formula": "Li3CaVN3", "space_group": "R-3", "property": "band gap", "method": {"name": "HSE06, without phonons or spin–orbit coupling, but for the values that name the coupling", "program": "dft", "known_error": "In our tests on 150 semiconductors to which it gave 1 to 4 eV, HSE06 missed the measured gap by 0.3 eV on average, and was up to about 1 eV too narrow in ionic ones."}, "notes": ["HSE06's band edges were sought on its k-mesh, at points where the ground state's bands lie at or near their edges, and where its own levels pointed to a narrower gap. So a place that symmetry doesn't fix is usually taken from those bands, and is only rough.", "Coordinates of k are in the reciprocal axes of the conventional cell."], "values": {"band_gap_eV": 3.64, "gap_type": "indirect, but nearly direct", "valence_top_at": "near k = (0.25, 0.25, 0.75)", "conduction_bottom_at": "zone-boundary point k = (0.5, 0, 0.5)", "least_direct_gap_eV": 3.66, "least_direct_gap_at": "zone-boundary point k = (0.5, 0, 0.5)", "band_gap_with_spin_orbit_eV": 3.64}, "structure": {"cell": {"a": 5.782, "c": 18.689}, "sites": [["Li", "18f", 0.0276, 0.3995, 0.37], ["Ca", "6c", 0, 0, 0.1598], ["V", "6c", 0, 0, 0.4325], ["N", "18f", 0.0061, 0.303, 0.5883]], "relaxed_in": "r²SCAN", "starting_structure": "a calculated one from the Open Quantum Materials Database"}, "ground_state": {"method": "r²SCAN", "program": "dft", "energy_above_hull_meV_per_atom": 21, "band_gap_eV": 2.64, "magnetic_order": "none"}, "notes_on_the_results": {"notes": ["Spin–orbit coupling doesn't change the gap in r²SCAN on this structure, and so is taken not to change HSE06's."]}, "run_times": {"this_property": ["HSE06 single point with band energies (16 atoms, 4×4×4 k-mesh, bands at 2 k-points): 29 s on 16 vCPUs (Intel Xeon).", "r²SCAN+SOC single point with band energies (16 atoms, 4×4×4 k-mesh, with a search for the band edges over many further k-points): 14 s on 16 vCPUs (Intel Xeon).", "Together these used 11 vCPU-minutes.", "Of these, the runs added for a study of the band edges with spin–orbit coupling (methods run: r²SCAN+SOC) used 3.7 vCPU-minutes.", "A calculation may also rest on runs that weren't added for it."]}}